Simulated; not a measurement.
{"formula": "V2NiPt6", "space_group": "Fmmm", "property": "electric field gradients and quadrupole couplings", "method": {"name": "r²SCAN", "program": "our DFT code", "known_error": "These runs use our DFT code's usual PAW data, as the ground state did."}, "notes": ["The gradients are for atoms at rest. Vzz is the tensor's principal value of largest size. A coupling is the size of eQVzz/h, for the isotope's tabulated quadrupole moment Q (Stone, IAEA, INDC(NDS)-0833, 2021). A site's number counts its element's sites in the structure's order.", "Spin–orbit coupling is left out, which can move the gradients at and beside Pt. In our tests it moved some heavy elements' by next to nothing, and Bi's in Bi₂Se₃ by over half.", "The gradients are those of the magnetic state, whose order, uneven filling of the orbitals or slight distortion can give a site a gradient or an asymmetry that the structure's symmetry forbids. Where it makes a site's atoms differ, the largest is given. An NQR line leaves out the hyperfine field of that order, which would split it.", "The remaining notes are on the crystal's structure and ground state.", "r²SCAN can give a metal moments that are too large, or that the real one lacks, and can choose the wrong order."], "caution": "Some of these results are doubtful; see the notes after them.", "structure": {"cell": {"a": 3.861, "b": 11.489, "c": 11.605}, "sites": [["V", "8i", 0, 0, 0.3383], ["Ni", "4a", 0, 0, 0], ["Pt", "8h", 0, 0.3416, 0], ["Pt", "16m", 0, 0.1543, 0.1674]], "relaxed_in": "r²SCAN", "starting_structure": "a calculated one from the Alexandria database"}, "values": {"sites": {"V": {"Vzz_1e21_V_per_m2": -1.78, "asymmetry": 0.54, "isotope": "51V", "quadrupole_coupling_size_MHz": 2.24, "highest_NQR_line_MHz": 0.466}, "Ni": {"Vzz_1e21_V_per_m2": 1.19, "asymmetry": 0.47, "isotope": "61Ni", "quadrupole_coupling_size_MHz": 4.66, "highest_NQR_line_MHz": 2.42}, "Pt1": {"Vzz_1e21_V_per_m2": 6.03, "asymmetry": 0.73, "Vzz_axis": "along b"}, "Pt2": {"Vzz_1e21_V_per_m2": 8.54, "asymmetry": 0.43, "Vzz_axis": "at 48° to its shortest bond (to V)"}}}, "ground_state": {"method": "r²SCAN", "program": "our DFT code", "energy_above_hull_meV_per_atom": 5, "magnetic_order": "ferromagnetic"}, "notes_on_the_results": {"notes": ["By Löwdin's projections in our DFT code, Pt1's d orbitals hold 8.96 electrons, and dxy + dx²−y² − (dxz + dyz)/2 − dz² is −0.03, with z along the axis of Vzz; Pt2's d orbitals hold 8.95 electrons, and dxy + dx²−y² − (dxz + dyz)/2 − dz² is −0.03, with z along the axis of Vzz. These counts move charge from anions to cations, so they compare only between sites with like neighbours, and to about 0.03 electron. A positive imbalance makes Vzz more positive, but uneven p orbitals, which aren't counted, often outweigh it.", "The gradient at Pt1 and Pt2 is what is left of large parts that cancel.", "The gradient at Ni is less sure than the known error says. In our repeats of gradients over 0.3 × 10²¹ V/m² that passed our other checks, our DFT code's and VASP's sizes differed by over a quarter at 17 of 48 sites of Ni, against 4% of the sites of most other elements.", "At V and Ni, a coarser mesh of k-points may change the gradient by up to a quarter, or by 0.04 × 10²¹ V/m² where it is small.", "We haven't compared a gradient at Pt1 and Pt2 with measurement, so the known error doesn't cover it."]}, "run_times": {"this_property": ["Our DFT code, r²SCAN single point with electric field gradients (9 atoms, 3,000 k-points, spin-polarised): 2.2 min on 16 vCPUs (Intel Xeon).", "Our DFT code, r²SCAN single point with electric field gradients on a coarser k-mesh as a check, 3 runs (9 atoms, 1,536 k-points, spin-polarised): 98 s to 2.1 min each on 16 vCPUs (Intel Xeon), summing to 5.6 min.", "Our DFT code, r²SCAN search for the lowest filling of the orbitals with electric field gradients on a coarser k-mesh as a check (9 atoms, 1,536 k-points, spin-polarised): 96 s on 16 vCPUs (Intel Xeon).", "Our DFT code, r²SCAN single point (9 atoms, 648 k-points, spin-polarised): 58 s on 16 vCPUs (AMD EPYC).", "Together these used 2.8 vCPU-hours."]}}